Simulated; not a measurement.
{"formula": "Ba6Sr8Ir", "space_group": "R-3", "property": "Mössbauer parameters", "of": {"nucleus": "193Ir"}, "method": {"name": "r²SCAN", "program": "dft", "known_error": "These runs use the DFT code's usual PAW data, as the ground state did."}, "notes": ["The hyperfine field rests on the calculated magnetic order, leaves out its orbital and dipolar parts, which can be as large, and isn't given as a value. It has hardly been tested at this nucleus, and may be several times off.", "Spin–orbit coupling is left out, which can move the gradients at and beside Ir. In our tests it moved some heavy elements' by next to nothing, and Bi's in Bi₂Se₃ by over half.", "The gradients are those of the magnetic state, whose order, uneven filling of the orbitals or slight distortion can give a site a gradient or an asymmetry that the structure's symmetry forbids.", "The remaining notes are on the crystal's structure and ground state.", "r²SCAN can give a metal moments that are too large, or that the real one lacks, and can choose the wrong order."], "caution": "The crystal's structure or ground state is in some doubt; see the notes after the results.", "values": {"sites": {"Ir": {"isomer_shift_mm_per_s": 2.8, "quadrupole_splitting_mm_per_s": 0.14, "Vzz_1e21_V_per_m2": 0.93, "asymmetry": 0, "Vzz_axis": "along c", "contact_hyperfine_field_T": null}}}, "structure": {"cell": {"a": 11.7, "c": 21.673}, "sites": [["Ba", "18f", 0.0524, 0.2424, 0.4164], ["Sr", "6c", 0, 0, 0.2469], ["Sr", "18f", 0.0495, 0.2252, 0.9211], ["Ir", "3a", 0, 0, 0]], "relaxed_in": "r²SCAN", "starting_structure": "a calculated one from the Alexandria database"}, "ground_state": {"method": "r²SCAN", "program": "dft", "energy_above_hull_meV_per_atom": null, "magnetic_order": "ferromagnetic", "kind_of_order_is_decided_in_this_method": false}, "notes_on_the_results": {"notes": ["The parameters are for atoms at rest. Velocities are for the γ ray of 73 keV. The splitting has the sign of eQVzz, for the ground level's tabulated quadrupole moment Q of +751 mb (Stone, IAEA, INDC(NDS)-0833, 2021).", "At Ir, a coarser mesh of k-points changes the quadrupole splitting by 0.01 mm/s.", "At Ir the calculation gives a contact hyperfine field of −4.0 T, counted as positive along the crystal's net spin moment.", "The isomer shift is against Ir metal, from the density at the nucleus by a straight line that is fitted to the measured shifts of 7 sites. So few sites make the known error itself unsure, and five of them are complex ions, which we calculated in salts of our own choice.", "The remaining notes are on the crystal's structure and ground state.", "The magnetic order is undecided, since no order with opposed spins was tried.", "We don't give the energy above the hull, which is in doubt."]}, "run_times": {"this_property": ["r²SCAN single point with electric field gradients (15 atoms, 324 k-points, spin-polarised): 11 min on 16 vCPUs (Intel Xeon).", "r²SCAN single point with electric field gradients on a coarser k-mesh as a check (15 atoms, 5×5×5 k-mesh, spin-polarised): 3.0 min on 16 vCPUs (Intel Xeon).", "Together these used 3.6 vCPU-hours."]}}